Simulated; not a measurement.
{"subject": "Segregation of P in place of Ni to the (011) twin boundary of NiSi (MnP type)", "series": ["Guests in place of Ni at the (011) twin boundary of NiSi (MnP type), in which the guest changes", "P in place of Ni at the grain boundaries of NiSi (MnP type), in which the boundary changes"], "method": "Plane-wave PAW r²SCAN, at a cutoff of 480 eV, with no spin–orbit coupling, zero-point energy or entropy. The periodic cell has 160 sites and one guest for every 0.66 nm² of the boundary, 8.3 Å from its images. Its size is fixed, and its second boundary, whose atoms are held, is 14.4 Å away. The learned potential PET-MAD proposed forms at the boundary from 36 starts. r²SCAN relaxed 4 of those forms, mostly the likeliest to be lowest. The perfect crystal, in a cell of 96 sites, was searched likewise. Throughout, the perfect crystal included, the guest replaces one Ni atom. It may prefer another sort of site, which isn't compared here. A guest beside a vacancy wasn't tried, and a large one may lie lower there. Relaxations ran to 0.015 eV/Å, looser than the program's default, on 6 k-points with a Gaussian smearing of 0.25 eV. Each energy is a single point on 31 k-points, at a smearing of 0.15 eV, with a search for lower electronic states, extrapolated to no smearing. In those the program solves a few k-points and interpolates to the rest, which isn't its default, and the search's trials take a coarser mesh. The other cells' meshes are about as dense. The other methods are such single points on r²SCAN's lowest structures, scaled to their own volume of NiSi: PBEsol (360 eV, lengths × 0.9978) and RPBE (360 eV, lengths × 1.0162). Neighbours are an element's atoms up to 1.25 times as far as its nearest. A segregation energy is a form's energy less that of the guest's lowest form in the perfect crystal, so a negative one means that the boundary binds it. Whether the guest would dissolve or precipitate isn't tested.", "known_errors": "In our tests on 6 cases in conducting compounds, twice the area moved the lowest segregation energy by 0.03 eV on average (3% of the mean size, and at most 0.05 eV), and the change in the work of separation by 0.02 eV on average (2% of the mean size, and at most 0.03 eV). Harder searches on other potentials found a form over 0.05 eV lower, in the bulk or at the boundary, in 1 of 20 random cases, and on the faces in 1 of 20. The wider cells were of NiAl, RuAl and TiN, the searches were in those, ZrN and TaN, and neither had a silicide or an antisite.", "lab_check": "Too few measurements could be compared to pass or fail our segregation energies in conducting compounds. Against the only one, a loosely measured free energy in NiAl, r²SCAN bound the guest too strongly, by 438% of the measured size.", "clean_boundary": {"method": "r²SCAN", "crystal": "MnP type", "disorientation_deg": 62.13, "energy_J_m2": 0.279, "excess_volume_A": 0.04, "work_of_separation_J_m2": 3.16, "roomiest_hole_radius_A": 1.95, "roomiest_hole_radius_in_the_bulk_A": 1.93, "repeat_in_coincidence_cells": 1, "found_by": "A search of 854 trials on interatomic potentials, ranked by the learned PET-MAD, varied the grains' slide, the boundary's number of atoms and its repeat, at the crystal's composition. r²SCAN relaxed the lowest candidates, and this is the lowest of those that ended soundly, or the simplest that ties with it."}, "in_the_perfect_crystal": [{"form": "in place of Ni", "r²SCAN": {"site_without_the_guest": {"neighbours": "6 Si at a mean 2.34 Å and 4 Ni at a mean 2.67 Å", "Voronoi_volume_A3": 11.5}, "guest_off_that_site_A": 0.41, "guest_to_neighbours_A": {"Si": [2.26, 2.26, 2.39, 2.42, 2.64, 2.64], "Ni": [2.44, 2.49]}, "guest_Voronoi_volume_A3": 12.6, "largest_move_of_the_host_A": 0.38, "guest_Bader_charge_e": -1.4}}], "at_the_boundary": [{"form": "in place of Ni, 2.7 Å from the plane", "such_places_per_nm2": 12.05, "r²SCAN": {"site_without_the_guest": {"neighbours": "6 Si at a mean 2.33 Å and 5 Ni at a mean 2.80 Å", "Voronoi_volume_A3": 11.6}, "guest_off_that_site_A": 0.42, "guest_to_neighbours_A": {"Si": [2.26, 2.28, 2.31, 2.42, 2.65, 2.7], "Ni": [2.37, 2.48]}, "guest_Voronoi_volume_A3": 12.5, "largest_move_of_the_host_A": 0.42, "guest_Bader_charge_e": -1.47, "segregation_energy_eV": -0.43}}, {"form": "in place of Ni, 3.1 Å from the plane", "such_places_per_nm2": 12.05, "r²SCAN": {"site_without_the_guest": {"neighbours": "6 Si at a mean 2.33 Å and 4 Ni at a mean 2.68 Å", "Voronoi_volume_A3": 11.5}, "guest_off_that_site_A": 0.47, "guest_to_neighbours_A": {"Si": [2.27, 2.27, 2.39, 2.5, 2.52, 2.71], "Ni": [2.38, 2.46]}, "guest_Voronoi_volume_A3": 12.7, "largest_move_of_the_host_A": 0.54, "guest_Bader_charge_e": -1.35, "segregation_energy_eV": -0.27}}, {"form": "in place of Ni, on the plane (the tightest site)", "such_places_per_nm2": 6.02, "r²SCAN": {"site_without_the_guest": {"neighbours": "6 Si at a mean 2.30 Å and 5 Ni at a mean 2.80 Å", "Voronoi_volume_A3": 11.2}, "guest_off_that_site_A": 0.39, "guest_to_neighbours_A": {"Si": [2.29, 2.3, 2.35, 2.35, 2.58, 2.58], "Ni": [2.51, 2.52, 3.06]}, "guest_Voronoi_volume_A3": 12.4, "largest_move_of_the_host_A": 0.32, "guest_Bader_charge_e": -1.52, "segregation_energy_eV": -0.18}}, {"form": "in place of Ni, on the plane (the roomiest site)", "such_places_per_nm2": 6.02, "r²SCAN": {"site_without_the_guest": {"neighbours": "6 Si at a mean 2.39 Å and 5 Ni at a mean 2.74 Å", "Voronoi_volume_A3": 12.0}, "guest_off_that_site_A": 0.38, "guest_to_neighbours_A": {"Si": [2.3, 2.3, 2.56, 2.57, 2.62, 2.63], "Ni": [2.44, 2.45]}, "guest_Voronoi_volume_A3": 13.5, "largest_move_of_the_host_A": 0.29, "guest_Bader_charge_e": -1.08, "segregation_energy_eV": -0.09}}], "lowest_form": {"segregation_energy_eV": {"r²SCAN": -0.43, "PBEsol": -0.42, "RPBE": -0.35}, "agreement": "The methods agree on the sign. In r²SCAN, PBEsol and RPBE the boundary binds the guest. They span 0.08 eV, or 19% of the largest."}, "cohesion": {"method": "The cell is parted at the weakest cut that was found for the clean boundary (others may be as weak) by 13 Å of vacuum, with a dipole correction, and relaxed. The change in the work of separation is the guest's energy on the faces less that in its lowest form at the boundary (Rice and Wang's measure), so a positive one strengthens it and a negative one embrittles it. This is ideal brittle parting, with no plasticity, and it matters only as far as the guest gathers there. r²SCAN relaxed 4 of the potential's forms on the faces.", "lab_check": "Too few measurements could be compared to pass or fail our changes to cohesion in conducting compounds. r²SCAN had the right sign for 0 of 2 guests that mechanical tests find to strengthen NiAl's boundaries, or for 2 of 2 with the guest left where the cut finds it. No other compound was checked.", "with_the_guest_in_its_lowest_form_on_or_just_under_either_face": {"form": "1.3 Å beyond the outermost plane of a face that ends in Si, with one Ni site left empty 2.7 Å away", "r²SCAN": {"site_without_the_guest": {"neighbours": "5 Si at a mean 2.28 Å and 4 Ni at a mean 2.76 Å"}, "guest_off_that_site_A": 2.71, "guest_to_neighbours_A": {"Si": [2.2, 2.2], "Ni": [2.49]}, "largest_move_of_the_host_A": 0.35, "guest_Bader_charge_e": -1.13, "change_in_work_function_eV": 0.09, "segregation_energy_eV": -2.45}, "change_in_work_of_separation_eV_per_guest": {"r²SCAN": -2.02, "PBEsol": -1.8, "RPBE": -1.77}, "at_this_coverage": {"r²SCAN": {"J_m2": -0.49, "percent_of_the_clean_work": -15.4}}, "agreement": "The methods agree on the sign. In r²SCAN, PBEsol and RPBE it lowers the work of separation of the boundary. They span 0.25 eV, or 12% of the largest.", "on_another_form": "In PBEsol the change is that of another of r²SCAN's forms there, which lies lower in that method."}, "with_the_guest_left_where_that_cut_finds_it": {"form": "0.2 Å beyond the outermost plane of a face that ends in Si, with one Ni site left empty 1.7 Å away", "r²SCAN": {"site_without_the_guest": {"neighbours": "5 Si at a mean 2.28 Å and 4 Ni at a mean 2.76 Å"}, "guest_off_that_site_A": 1.7, "guest_to_neighbours_A": {"Si": [2.29, 2.32], "Ni": [2.34, 2.41]}, "largest_move_of_the_host_A": 1.74, "guest_Bader_charge_e": -0.81, "change_in_work_function_eV": 0.0, "segregation_energy_eV": -2.4}, "change_in_work_of_separation_eV_per_guest": {"r²SCAN": -1.97, "PBEsol": -1.8, "RPBE": -1.65}, "at_this_coverage": {"r²SCAN": {"J_m2": -0.48, "percent_of_the_clean_work": -15.0}}, "agreement": "The methods agree on the sign. In r²SCAN, PBEsol and RPBE it lowers the work of this parting, which isn't the easiest. They span 0.32 eV, or 16% of the largest."}}, "structure": {"about": "The lowest form at the boundary, relaxed in r²SCAN, in Å, from the guest outwards. The boundary is normal to z.", "cell": [[5.111, 6.496, 0.0], [-5.111, 6.496, 0.0], [0.0, 0.0, 28.746]], "atoms": "P 0.00 0.00 0.00; Si 0.91 -0.14 -2.06; Si 0.99 1.74 1.08; Si 1.18 -1.68 1.07; Ni -2.36 0.15 -0.11; Si -1.09 1.88 -1.06; Ni 2.47 0.21 -0.12; Si -1.60 -1.86 -1.00; Si -1.64 -0.12 2.13; Ni 0.05 -3.23 -0.20; Ni -0.01 1.20 3.02; Ni -0.02 -2.13 -2.71; Ni -0.02 -1.46 3.14; Ni 0.05 1.76 -3.06; Ni 0.05 3.55 -0.09; Si -0.88 3.14 2.02; Ni -2.51 1.14 -2.69; Ni 2.61 1.15 -2.69; Si 3.39 -0.11 1.96; Si -3.44 -1.63 0.97; Si -0.92 -0.21 -3.81; Ni 2.66 2.91 0.25; Si 3.47 -1.67 -0.91; Si 1.64 3.08 -1.86; Si -0.83 -3.35 1.98; Ni -2.54 3.04 0.34; Si 1.66 -3.39 -1.85; Ni 2.53 -1.52 -3.01; Si 1.67 -0.11 3.90; Ni -2.60 -1.53 -3.04; Ni 2.56 1.82 2.95; Ni -2.57 1.82 2.96; Ni 2.51 -2.08 2.88; Ni -2.54 -2.10 2.96; Si -4.16 -0.17 -1.82; Si 0.87 3.16 3.93; Ni -0.04 4.40 -2.65; Si -1.64 3.05 -3.82; Si 1.06 -4.99 0.96; Si 0.92 -1.84 -4.78; Si -3.47 -0.11 3.92; Si 1.66 1.42 -4.78; Si -0.93 -5.10 -0.92; Si 0.89 -3.42 3.93; Si -0.98 1.60 4.96; Si -1.62 -3.47 -3.80; Si -1.61 -1.66 4.96; Ni 0.06 -4.78 -2.98; Ni 0.06 -0.35 5.65; Si 4.22 -0.21 -3.78; Ni -0.01 5.06 2.92; Ni 0.04 0.05 -5.88; Si -3.47 1.41 -4.76; Ni -0.01 -5.34 2.91; Ni -2.52 -0.54 -5.54; Ni -0.04 6.11 0.29; Ni 2.61 -0.53 -5.53; Ni -0.04 2.71 -5.55; Si 3.53 -1.69 4.87; Ni -2.53 0.21 6.04; Ni 2.59 0.20 6.02; Ni -0.03 -3.78 -5.54; Si 0.91 4.65 -4.76; Ni -0.04 -3.04 6.02; Ni 2.49 2.91 5.65; Ni -2.62 2.90 5.67; Ni -0.05 3.47 6.05; Si -0.90 -1.90 -6.67; Si -1.65 1.35 -6.67; Si -1.00 -4.92 4.90; Si 0.93 1.53 6.80; Ni 2.52 -3.20 -5.88; Ni -2.59 -3.19 -5.87; Si 1.63 -1.72 6.80; Si 3.47 1.35 -6.67; Ni -5.07 0.05 -5.86; Si 1.63 -0.29 -7.61; Si -0.92 -0.12 7.75; Si -3.50 -1.72 6.81; Si -0.90 4.60 -6.67; Si 0.94 2.96 -7.62; Ni 0.04 6.15 5.65; Si -3.49 -0.29 -7.62; Ni -0.03 1.03 -8.38; Si 0.93 -3.54 -7.62; Si 0.91 -4.97 6.80; Si -1.66 3.13 7.76; Si -1.65 -3.37 7.75; Ni 0.03 -2.07 8.54; Si 4.19 -0.12 7.75; Ni 0.06 -1.67 -8.77; Ni 2.51 1.18 8.54; Ni -2.60 1.18 8.54; Ni -2.51 -2.21 -8.38; Ni 2.60 -2.21 -8.38; Ni -0.04 1.76 8.88; Ni 2.50 1.58 -8.77; Ni -2.61 1.58 -8.77; Ni -2.52 -1.48 8.88; Ni 2.59 -1.48 8.88; Si -1.57 -0.34 -9.49; Ni 0.03 4.43 8.55; Si 0.91 -0.18 9.65; Si -0.99 2.91 -9.49; Ni -0.04 -5.46 -8.38; Ni 0.06 4.83 -8.77; Ni -0.05 -4.73 8.88; Si 3.54 -0.34 -9.49; Si -0.99 -3.58 -9.49; Si 1.64 3.06 9.65; Si 1.63 -3.43 9.65; Si -4.20 -0.18 9.65; Si 0.88 1.38 -10.50; Si 1.68 -1.87 -10.50; Si -0.92 -1.82 10.62; Si -1.65 1.43 10.62; Si -3.43 -1.87 -10.50; Si 3.47 1.43 10.62; Ni 0.00 -0.54 -11.45; Si -0.92 4.68 10.62; Ni 2.51 -0.52 11.39; Ni -2.60 -0.52 11.39; Si 0.88 -5.11 -10.50; Ni 0.04 2.73 11.39; Ni -0.04 0.07 11.73; Ni -2.55 0.10 -11.45; Ni 2.56 0.10 -11.45; Ni 0.00 -3.14 -11.45; Ni 0.00 3.35 -11.45; Ni 0.04 -3.77 11.39; Ni -2.55 2.71 -11.45; Ni 2.56 2.71 -11.45; Ni -2.52 -3.18 11.73; Ni 2.59 -3.18 11.73; Si -0.88 1.38 -12.40; Si -1.68 -1.87 -12.40; Si 0.91 -1.88 12.52; Si 1.65 1.37 12.52; Ni 0.00 5.95 -11.45; Si 3.43 -1.87 -12.40; Si -3.47 1.37 12.52; Si 0.91 4.61 12.52; Ni -0.04 -6.43 11.73; Si -0.88 -5.11 -12.40; Si 1.57 -0.34 -13.41; Si -1.62 -0.28 13.47; Si 0.99 2.91 -13.41; Si -0.93 2.97 13.47; Si -3.54 -0.34 -13.41; Si 0.99 -3.58 -13.41; Si 3.49 -0.28 13.47; Si -0.93 -3.53 13.47; Ni -0.06 -1.66 -14.12; Ni 0.04 1.04 14.24; Ni -2.49 1.58 -14.12; Ni 2.62 1.59 -14.12; Ni 2.52 -2.21 14.23; Ni -2.59 -2.21 14.24; Ni -0.06 4.83 -14.13; Ni 0.04 -5.46 14.24"}, "run_times": ["relaxations with the learned potential PET-MAD, which propose the guest's sites, 3 runs (96 to 160 atoms): 130 to 225 s each on 16 vCPUs (AMD EPYC, Intel Xeon).", "r²SCAN relaxation, 9 runs (96 to 160 atoms): 98 to 653 s each on 8 vCPUs (AMD EPYC, Intel Xeon).", "r²SCAN single point, with a search for lower electronic states, in the DFT code, 2 runs (96 atoms): 336 to 1,340 s each on 8 vCPUs (AMD EPYC, Intel Xeon).", "PBEsol stresses of the perfect crystal, for its lattice, in the DFT code (8 atoms): 54 s on 16 vCPUs (AMD EPYC).", "PBEsol single point, with a search for lower electronic states, in the DFT code, 2 runs (96 atoms): 165 to 208 s each on 8 vCPUs (AMD EPYC, Intel Xeon).", "RPBE stresses of the perfect crystal, for its lattice, in the DFT code (8 atoms): 49 s on 16 vCPUs (AMD EPYC).", "RPBE single point, with a search for lower electronic states, in the DFT code, 2 runs (96 atoms): 156 to 460 s each on 8 vCPUs (AMD EPYC, Intel Xeon).", "r²SCAN single point, with a search for lower electronic states, in the DFT code, 7 runs (160 atoms): 39 to 83 s each on one H200.", "PBEsol single point, with a search for lower electronic states, in the DFT code, 4 runs (160 atoms): 19 to 27 s each on one H200.", "RPBE single point, with a search for lower electronic states, in the DFT code, 4 runs (160 atoms): 20 to 34 s each on one H200.", "r²SCAN relaxation, 3 runs (160 atoms): 13 to 22 s each on one H200.", "r²SCAN relaxation, 3 runs (160 atoms): 184 to 394 s each on 16 vCPUs (AMD EPYC, Intel Xeon).", "r²SCAN relaxation, 2 runs (160 atoms): 14 to 16 s each on one H100.", "r²SCAN single point, with a search for lower electronic states, in the DFT code (160 atoms): 78 s on one H100.", "PBEsol single point, with a search for lower electronic states, in the DFT code (160 atoms): 29 s on one H100.", "RPBE single point, with a search for lower electronic states, in the DFT code (160 atoms): 31 s on one H100."]}